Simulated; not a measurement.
{"formula": "Ca3IrO6", "space_group": "P2_1/c", "property": "altermagnetism and spin splitting", "method": {"name": "r²SCAN", "program": "dft", "known_error": "Its classing of a given order agreed with a second analysis for all 137 antiferromagnets in our tests, so it is as sure as the calculated order and structure."}, "notes": ["These values belong to the calculated collinear order, which may well not be the real one, and another order would have others.", "The values leave out spin–orbit coupling.", "The remaining notes are on the crystal's structure and ground state.", "The magnetic orders were compared without spin–orbit coupling, which is strong on Ir, and can change which is lowest.", "r²SCAN can choose the wrong magnetic order, or give one to a crystal that really has none."], "caution": "Some of these results are doubtful; see the notes after them.", "values": {"is_altermagnet": false, "largest_spin_moment_within_a_sphere_μB": 1.17, "best_other_order_less_best_altermagnet_meV_per_magnetic_atom": -0.3}, "structure": {"cell": {"a": 5.518, "b": 5.807, "c": 9.688, "beta": 124.67}, "sites": [["Ca", "2a", 0, 0, 0], ["Ca", "4e", 0.2636, 0.0617, 0.7456], ["Ir", "2d", 0.5, 0, 0.5], ["O", "4e", 0.1586, 0.0515, 0.2738], ["O", "4e", 0.2679, 0.6779, 0.0519], ["O", "4e", 0.4003, 0.2235, 0.0694]], "relaxed_in": "r²SCAN", "starting_structure": "a calculated one from the Open Quantum Materials Database"}, "ground_state": {"method": "r²SCAN", "program": "dft", "energy_above_hull_meV_per_atom": 0, "magnetic_order": "antiferromagnetic"}, "notes_on_the_results": {"notes": ["In the calculated order, spins are opposed in all of the Ir–Ir pairs at 5.52 Å and in half at 5.65 Å. The real crystal's pattern can be another.", "It isn't an altermagnet, since a translation takes one spin's atoms to the other's, which makes the two spins' bands the same at every k-point. Of the orders that were searched, the best altermagnet lies within 1 meV per Ir of it, which is too close to rank. That compares the best order of each sort on the structure and k-points of the search's rougher runs, and so leaves out what each gains by relaxing.", "The remaining notes are on the crystal's structure and ground state.", "Without a U, the gap in r²SCAN of a compound with moments on an open d shell can be several times too narrow."]}}